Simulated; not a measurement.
{"formula": "LiRuSn4", "space_group": "I4/mcm", "property": "electron–phonon coupling and superconductivity", "method": {"name": "Harmonic phonons and their coupling to the electrons by linear response in r²SCAN, without spin–orbit coupling, and then the isotropic Eliashberg equations, with an assumed μ* of 0.13, the conventional value (arXiv:cond-mat/9604124), which we take at the phonons' root mean square energy", "program": "dft", "known_error": "In our tests on 39 superconductors it gave 0.3 to 5.5 times the measured transition temperature, and typically 1.3 times, on 20 its λ was typically 1.5 times the value inferred from experiment, and a few metals that hardly superconduct, or don't, got transitions of up to 12 K."}, "notes": ["The mesh of phonons stands for a supercell 11 Å wide. The electrons' smearing of 0.4 eV, with which the phonons were calculated, can hide a weak charge-density wave. For the sums over the Fermi surface, the phonons and their coupling were interpolated onto a much denser mesh.", "Our own script gets the gap at 0 K, which is Δ and not 2Δ, from the isotropic transition by Mitrović's fit, the coherence length from that gap, and the penetration depth from λ and the plasma energy, as means over directions for a crystal without defects."], "caution": "Some of these results are doubtful; see the notes after them.", "structure": {"cell": {"a": 6.672, "c": 11.15}, "sites": [["Li", "4c", 0, 0, 0], ["Ru", "4a", 0, 0, 0.25], ["Sn", "16l", 0.1594, 0.6594, 0.138]], "relaxed_in": "r²SCAN", "starting_structure": "a measured one from the Crystallography Open Database"}, "values": {"electron_phonon_coupling_lambda": 0.46, "lambda_by_the_element_that_moves": {"Li": 0.02, "Ru": 0.05, "Sn": 0.38}, "three_lowest_branches_share_of_lambda_percent": 10, "most_strongly_coupled_share_of_the_zone_that_gives_half_of_lambda_percent": 47, "superconducting_temperature_K": 0.62, "superconducting_temperature_at_other_mu_star_K": {"0.10": 1.2, "0.16": 0.27}, "superconducting_temperature_anisotropic_K": 0.71, "superconducting_temperature_by_mcmillans_formula_K": 0.7, "superconducting_temperature_by_allen_and_dynes_formula_K": 0.71, "superconducting_gap_meV": 0.094, "london_penetration_depth_nm": 64, "coherence_length_nm": 850, "sommerfeld_coefficient_with_phonon_enhancement_mJ_per_K2_per_mol_of_formula_units": 7.3, "states_of_both_spins_at_fermi_level_per_eV_per_atom": 0.36, "plasma_energy_eV": 3.7, "root_mean_square_fermi_speed_1e6_m_per_s": 0.55, "coupling_weighted_logarithmic_mean_phonon_energy_meV": 14, "coupling_weighted_root_mean_square_phonon_energy_meV": 16, "lambda_times_mean_square_phonon_energy_meV2": 120, "phonon_energy_below_which_half_of_lambda_lies_meV": 13, "highest_phonon_energy_meV": 46}, "ground_state": {"method": "r²SCAN", "program": "dft", "energy_above_hull_meV_per_atom": 0, "magnetic_order": "none"}, "notes_on_the_results": {"notes": ["The anisotropic transition temperature is from equations that let the gap vary over the Fermi surface, and follow the density of states away from the Fermi level. At a quarter of that temperature, the middle 90% of the states at the Fermi level have gaps of 0.073 to 0.133 meV, a spread of 59% of their mean. With a transition under 1 K, that spread is unsure, and isn't among the values.", "With an eighth of the points on the mesh for the Fermi surface, λ comes out within 1%, and the transition within 0.1 K. The full mesh's density of states is within 3% of the converged one. The phonons' own mesh wasn't refined. The phonons were calculated directly at none of the wavevectors that would double the primitive cell, so an instability there could be missed."]}, "run_times": {"this_property": ["r²SCAN single point, 2 runs (12 atoms): 7 s (36 k-points) and 23 s (432 k-points) on 4 vCPUs (Intel Xeon).", "r²SCAN relaxation (12 atoms, 144 k-points, 3 steps): 6 s on 16 vCPUs (AMD EPYC).", "r²SCAN DFPT electron–phonon coupling with its ground state, Boltzmann resistivity and Eliashberg equations (12 atoms, 243 k-points, 9-point q-mesh, 4,608-point fine k- and q-mesh): 2.3 h on 60 vCPUs (Intel Xeon).", "Together these used 136 vCPU-hours."]}}